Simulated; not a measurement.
{"formula": "RhPdBi", "space_group": "P4/nmm", "property": "plasma frequency and Fermi velocity", "method": {"name": "r²SCAN", "program": "The DFT code and BoltzTraP2 26.3.1", "known_error": "In our tests on 28 metals, its plasma frequencies missed the measured ones by 13% in the median and were mostly too high, most of all in the magnets Fe and FeSn, at 1.7 and 2.6 times the measured."}, "notes": ["BoltzTraP2 interpolated the bands from 432 irreducible k-points. The sums over the Fermi surface are at 300 K, without spin–orbit coupling. The plasma frequency is Drude's, unscreened. All electrons are taken to have one mean free path λ, which isn't calculated. Correlations that make electrons heavier are left out."], "values": {"plasma_frequency_eV": 3.15, "rms_fermi_velocity_1e5_m_per_s": 5.17, "resistivity_times_mean_free_path_1e-16_ohm_m2": 28.1, "lowest_plasma_frequency_eV": 2.22, "highest_plasma_frequency_eV": 3.52, "resistivity_times_mean_free_path_along_best_axis_1e-16_ohm_m2": 23.4, "resistivity_times_mean_free_path_along_worst_axis_1e-16_ohm_m2": 47.4}, "structure": {"origin_choice": 2, "cell": {"a": 4.146, "c": 6.564}, "sites": [["Rh", "2a", 0.75, 0.25, 0], ["Pd", "2c", 0.25, 0.25, 0.3106], ["Bi", "2c", 0.25, 0.25, 0.7301]], "relaxed_in": "r²SCAN", "starting_structure": "a calculated one from the Alexandria database"}, "ground_state": {"method": "r²SCAN", "program": "dft", "energy_above_hull_meV_per_atom": 24, "magnetic_order": "none"}, "notes_on_the_results": {"notes": ["The plasma frequency is 3.52 eV in the ab plane and 2.22 along c, with a root mean square of 3.15. On their own k-mesh, these sums have 0.27 states per eV and atom at the Fermi level.", "The resistivity times λ is 23.4 × 10⁻¹⁶ Ω m² in the ab plane and 47.4 along c, with a harmonic mean of 28.1."]}, "run_times": {"this_property": ["r²SCAN single point with band energies, 2 runs (6 atoms, 384 k-points): 13 s (bands at 75 k-points) and 13 s (bands at 168 k-points) on 4 vCPUs (AMD EPYC).", "r²SCAN single point with band energies, 3 runs (6 atoms, 384 k-points): from 7 s to 9 s (both of those: bands at 320 k-points) on 16 vCPUs (AMD EPYC), summing to 25 s.", "BoltzTraP2, band interpolation and Boltzmann transport, 3 runs (6 atoms, 6 bands): from 6 s (75 irreducible k-points) to 7 s (432 irreducible k-points) on 4 vCPUs (AMD EPYC), summing to 20 s.", "Together these used 9.7 vCPU-minutes."]}}